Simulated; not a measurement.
{"material": "amorphous SiO₂/largely crystalline HfO₂ with an oxide layer of 75% Pm and 25% Pb", "family": "dipole layers between amorphous silica and largely crystalline hafnia", "design": {"dopant": "Pm", "codopant": "Pb", "share": 25}, "added_cations_1e14_per_cm2": {"Pb": 1.81, "Pm": 5.44}, "method": "Learned potentials made this structure. NEP89 quenched the two films, and PET-MAD relaxed them, and then, with every mass set to 25 u, melted the middle of the stack at 5000 K, held it at 3200 K for 4.5 ps, cooled it to 1400 K in 9 ps and then to 100 K, and relaxed it. r²SCAN in our DFT code at 500 eV (PAW, Γ point, dipole correction) then relaxed it for up to 12 steps, towards 0.12 eV/Å. Atoms tagged 0 stayed where the potentials put them, and those tagged 2 moved as one body. The undoped stacks' and crystalline oxides' values were calculated beforehand in our DFT code, with the same PAW files. A threshold shift is the vacuum step of a blank, which is the same stack with a layer of HfO₂, less this stack's. The learned potential is poor for open 4f shells, so it melted La in place of Pm, and only the DFT relaxation tells the two apart. There Pm is trivalent, with its 4f electrons held in the core, so their levels are left out of the gap.", "check_against_measurements": "This method missed its check: for six elements, differences between mean shifts were 0.32 V off, where 0.25 was allowed and predicting no change gives 0.44. That supports a large change's direction, and not its size. The other quantities are unchecked. No measured shift was compared for Pb. No measured shift was compared for Pm.", "limits": "There is no silicon channel, gate metal or fixed charge, and the layer was put at the interface by hand. The potentials have no explicit long-range electrostatics. PET-MAD's energies favour large dipoles more than r²SCAN's do, so it probably exaggerates differences between layers. The slab's free faces can set its gap. The melt's height is fixed by an assumed volume for each oxide, which the added thickness mostly repeats.", "note": "This is one small glass. Its step scatters from glass to glass by 0.6 to 1.2 V, depending on the layer, so only the mean of many is a prediction. A state's shares are as our DFT code divides it among the atoms, and another division would give other shares.", "caution": "Some of these results are doubtful; see the notes after them.", "zero_of_the_shifts": "The blank only adds HfO₂ to HfO₂, which should shift nothing, yet its vacuum step lies 0.26 ± 0.05 V from that of the stack with no layer, for an unknown cause. So the zero of these shifts is unsure by about that much, and those from the blank were mostly more negative than the measured ones.", "threshold_shift_of_all_cells_V": {"mean": -0.621, "standard_error": 0.069, "cells": 128, "mean_from_the_stack_with_no_layer": -0.356}, "r2SCAN": {"vacuum_step_hafnia_less_silica_eV": -1.095, "slab_gap_eV": 3.327, "highest_filled_state_shares": {"O": 0.76, "Si": 0.01, "Hf": 0.02, "Pm": 0.03, "Pb": 0.18}, "lowest_empty_state_shares": {"O": 0.46, "Si": 0.02, "Hf": 0.2, "Pm": 0.13, "Pb": 0.19}, "threshold_shift_V": -0.682, "largest_force_left_eV_per_angstrom": 0.155, "dopants": {"Pb": {"effective_coordination_number": 4.94, "oxygen_bond_angstrom": 2.469, "share_of_its_oxygens_on_Si": 0.36, "share_of_its_oxygens_on_Hf": 0.55}, "Pm": {"effective_coordination_number": 4.83, "oxygen_bond_angstrom": 2.331, "share_of_its_oxygens_on_Si": 0.52, "share_of_its_oxygens_on_Hf": 0.43}}, "Si_O_Si_bridges": 44, "oxygens_on_one_Si": 9, "O_O_bonds": 0}, "structure_from_the_learned_potentials": {"cell_angstrom": [10.5, 10.5, 30.0], "elements": "O O Si O Si Si Si O O O O Si O O O O O O O Si O Si O Si O Si Si O O Si O Si O O O O O Si O O Si O Si Si O O Si O O O O Si Si O O O Si O Si O O O O O O O O Si O Si Si O O O O O Hf O O Hf Hf Hf O O Hf O O O O O Hf O O Hf Hf Hf Hf O O O O O Hf O Hf O O O Hf O O O O O O O Hf Hf Hf Hf Hf O Hf Hf O O O O O O Hf O O Hf O O O Hf O O Hf O O O Pm O O O O Pm O Pm Pb Pb O O O O O Pm Pm O Pm", "tags": "1010111001001001011010101001001001000011101110100000010011100111011000101121211111112112222112121211112112212112222211111121211111112111122111111111111111111111111", "positions_angstrom": [[3.395, 1.497, 10.161], [4.858, 1.587, 7.719], [5.04, 6.926, 9.59], [4.294, 5.002, 6.798], [10.286, 2.641, 11.984], [2.94, 2.247, 11.542], [9.961, 5.166, 13.87], [9.667, 4.363, 6.202], [8.791, 8.791, 8.345], [1.333, 2.109, 11.826], [9.619, 6.216, 7.865], [8.195, 3.984, 6.823], [4.373, 6.079, 10.82], [8.882, 0.385, 5.251], [7.023, 5.058, 6.467], [9.738, 3.344, 10.631], [2.601, 3.229, 5.986], [6.364, 1.042, 13.637], [7.485, 2.01, 10.412], [2.325, 1.642, 6.087], [3.707, 1.444, 12.725], [7.65, 1.052, 6.097], [4.218, 10.248, 14.539], [9.894, 7.629, 8.602], [5.017, 9.787, 12.1], [5.708, 5.776, 7.054], [1.197, 8.036, 6.326], [9.77, 5.946, 12.26], [0.794, 8.129, 7.923], [0.125, 5.529, 6.772], [5.91, 8.112, 10.276], [8.999, 10.402, 8.351], [2.305, 1.253, 7.69], [0.733, 8.17, 12.296], [0.942, 1.291, 5.344], [7.701, 0.554, 7.649], [5.988, 5.991, 8.642], [3.509, 1.893, 8.597], [7.573, 9.922, 11.48], [7.359, 4.542, 10.922], [3.135, 5.424, 11.66], [0.524, 9.231, 5.473], [6.297, 8.881, 11.662], [4.942, 0.462, 13.279], [10.179, 3.604, 13.296], [8.339, 3.732, 8.42], [2.348, 6.108, 14.58], [3.242, 3.494, 8.606], [4.696, 9.592, 7.163], [5.389, 7.23, 6.393], [7.774, 2.646, 6.044], [4.857, 0.524, 6.462], [4.173, 8.086, 7.07], [1.711, 5.922, 11.102], [3.883, 7.493, 8.564], [3.593, 0.827, 5.478], [8.18, 3.494, 10.047], [2.497, 4.817, 15.528], [0.391, 6.819, 11.464], [1.544, 5.079, 7.432], [6.196, 0.616, 5.563], [9.319, 1.329, 12.24], [3.336, 3.814, 11.567], [10.099, 7.343, 10.154], [0.556, 6.672, 5.705], [9.348, 0.343, 9.847], [3.363, 5.852, 13.219], [10.387, 0.167, 5.831], [2.803, 8.039, 6.21], [2.924, 4.26, 7.201], [8.345, 0.788, 11.037], [10.269, 0.291, 7.441], [5.497, 4.396, 18.777], [8.46, 1.058, 21.882], [6.034, 4.56, 22.926], [3.964, 1.197, 19.758], [1.759, 6.306, 23.902], [4.951, 6.299, 21.491], [2.9, 8.104, 20.305], [1.384, 6.294, 20.141], [6.274, 6.26, 18.381], [3.214, 0.874, 17.688], [4.882, 2.017, 17.31], [8.392, 8.04, 21.954], [9.444, 1.058, 23.68], [5.027, 2.844, 21.337], [9.758, 9.836, 19.186], [6.032, 1.06, 22.933], [8.23, 2.808, 24.027], [3.088, 8.058, 23.864], [6.922, 6.312, 22.307], [9.392, 1.405, 16.397], [9.791, 2.797, 19.13], [1.759, 9.804, 23.906], [4.041, 8.033, 22.039], [6.922, 2.809, 22.308], [1.398, 2.933, 20.173], [8.228, 6.302, 24.023], [0.336, 8.047, 20.77], [4.479, 9.672, 17.507], [9.895, 4.652, 15.568], [4.496, 6.635, 17.317], [9.446, 4.558, 23.667], [6.941, 9.827, 16.366], [5.583, 2.484, 19.226], [3.084, 1.056, 23.853], [0.007, 2.8, 22.964], [7.771, 7.938, 18.213], [6.922, 9.81, 22.311], [7.443, 6.265, 20.285], [2.485, 6.32, 22.062], [8.227, 9.804, 24.033], [0.006, 6.305, 22.967], [0.006, 9.804, 22.975], [6.031, 8.06, 22.934], [0.719, 4.553, 24.74], [3.92, 4.609, 21.941], [4.044, 1.049, 21.999], [6.472, 9.565, 18.309], [8.897, 4.596, 19.844], [8.682, 6.1, 16.404], [0.812, 6.088, 14.06], [9.444, 8.058, 23.676], [8.878, 7.993, 19.949], [3.086, 4.56, 23.852], [2.005, 9.752, 18.428], [0.542, 1.081, 20.578], [2.47, 9.982, 21.994], [7.092, 1.093, 18.532], [7.412, 2.838, 20.298], [3.481, 8.004, 18.356], [4.957, 9.8, 21.556], [0.719, 1.058, 24.749], [8.846, 1.125, 19.859], [0.053, 9.849, 14.43], [5.394, 7.985, 19.22], [8.077, 4.942, 18.014], [1.758, 2.805, 23.9], [0.718, 8.052, 24.747], [7.427, 9.743, 20.284], [1.267, 9.714, 20.31], [2.806, 4.561, 20.23], [8.43, 4.542, 21.924], [2.516, 2.672, 21.984], [6.582, 5.169, 12.957], [0.325, 4.55, 20.627], [2.015, 2.487, 18.32], [6.393, 3.756, 14.593], [1.916, 0.855, 16.161], [9.133, 8.288, 13.618], [6.744, 6.322, 16.324], [2.082, 9.59, 13.704], [4.658, 4.385, 16.274], [5.359, 8.325, 15.372], [8.489, 5.942, 14.236], [1.92, 6.737, 18.338], [6.762, 7.824, 12.793], [9.879, 6.348, 19.252], [2.676, 7.644, 14.996], [10.411, 9.847, 16.738], [7.122, 1.678, 15.75], [9.474, 7.843, 15.915], [0.628, 2.906, 16.44]]}, "structure_after_r2SCAN": {"cell_angstrom": [10.5, 10.5, 30.0], "elements": "O O Si O Si Si Si O O O O Si O O O O O O O Si O Si O Si O Si Si O O Si O Si O O O O O Si O O Si O Si Si O O Si O O O O Si Si O O O Si O Si O O O O O O O O Si O Si Si O O O O O Hf O O Hf Hf Hf O O Hf O O O O O Hf O O Hf Hf Hf Hf O O O O O Hf O Hf O O O Hf O O O O O O O Hf Hf Hf Hf Hf O Hf Hf O O O O O O Hf O O Hf O O O Hf O O Hf O O O Pm O O O O Pm O Pm Pb Pb O O O O O Pm Pm O Pm", "tags": "1010111001001001011010101001001001000011101110100000010011100111011000101121211111112112222112121211112112212112222211111121211111112111122111111111111111111111111", "positions_angstrom": [[3.447, 1.528, 10.157], [4.858, 1.587, 7.719], [5.06, 6.938, 9.582], [4.294, 5.002, 6.798], [10.311, 2.689, 11.904], [2.95, 2.297, 11.506], [9.94, 5.181, 13.781], [9.667, 4.363, 6.202], [8.791, 8.791, 8.345], [1.341, 2.169, 11.693], [9.619, 6.216, 7.865], [8.195, 3.984, 6.823], [4.446, 6.127, 10.877], [8.882, 0.385, 5.251], [7.023, 5.058, 6.467], [9.734, 3.42, 10.59], [2.601, 3.229, 5.986], [6.303, 0.948, 13.427], [7.482, 2.051, 10.382], [2.325, 1.642, 6.087], [3.639, 1.431, 12.674], [7.65, 1.052, 6.097], [4.134, 10.155, 14.344], [9.894, 7.629, 8.602], [4.984, 9.751, 11.92], [5.708, 5.776, 7.054], [1.197, 8.036, 6.326], [9.945, 5.891, 12.139], [0.794, 8.129, 7.923], [0.125, 5.529, 6.772], [5.977, 8.136, 10.159], [8.999, 10.402, 8.351], [2.305, 1.253, 7.69], [0.97, 8.096, 12.158], [0.942, 1.291, 5.344], [7.701, 0.554, 7.649], [5.988, 5.991, 8.642], [3.509, 1.893, 8.597], [7.594, 9.954, 11.391], [7.356, 4.591, 10.915], [3.148, 5.47, 11.635], [0.524, 9.231, 5.473], [6.328, 8.918, 11.54], [4.862, 0.399, 13.121], [10.312, 3.618, 13.26], [8.339, 3.732, 8.42], [2.138, 6.189, 14.564], [3.242, 3.494, 8.606], [4.696, 9.592, 7.163], [5.389, 7.23, 6.393], [7.774, 2.646, 6.044], [4.857, 0.524, 6.462], [4.173, 8.086, 7.07], [1.797, 5.875, 10.857], [3.883, 7.493, 8.564], [3.593, 0.827, 5.478], [8.167, 3.537, 10.043], [2.182, 4.73, 15.24], [0.53, 6.789, 11.331], [1.544, 5.079, 7.432], [6.196, 0.616, 5.563], [9.322, 1.414, 12.194], [3.39, 3.857, 11.638], [10.091, 7.379, 10.152], [0.556, 6.672, 5.705], [9.368, 0.388, 9.826], [3.157, 6.027, 13.172], [10.387, 0.167, 5.831], [2.803, 8.039, 6.21], [2.924, 4.26, 7.201], [8.351, 0.84, 11.008], [10.269, 0.291, 7.441], [5.107, 4.199, 18.221], [8.12, 0.904, 21.3], [5.687, 4.413, 22.348], [3.549, 1.09, 19.21], [1.412, 6.16, 23.325], [4.61, 6.152, 20.901], [2.576, 7.953, 19.62], [1.095, 6.139, 19.515], [5.926, 6.056, 17.828], [2.926, 0.719, 17.137], [4.601, 1.853, 16.784], [8.06, 7.894, 21.386], [9.097, 0.911, 23.103], [4.678, 2.687, 20.786], [9.427, 9.677, 18.634], [5.685, 0.913, 22.356], [7.883, 2.661, 23.45], [2.741, 7.911, 23.286], [6.575, 6.166, 21.73], [9.175, 1.388, 15.994], [9.475, 2.656, 18.669], [1.412, 9.657, 23.329], [3.678, 7.891, 21.422], [6.575, 2.662, 21.73], [1.051, 2.789, 19.581], [7.881, 6.155, 23.445], [0.007, 7.853, 20.158], [4.177, 9.575, 17.079], [9.79, 4.682, 15.45], [4.201, 6.318, 16.734], [9.099, 4.411, 23.09], [6.703, 9.689, 15.929], [5.24, 2.329, 18.703], [2.737, 0.909, 23.276], [-0.34, 2.653, 22.387], [7.443, 7.728, 17.687], [6.575, 9.663, 21.733], [7.13, 6.116, 19.747], [2.149, 6.189, 21.471], [7.88, 9.657, 23.456], [-0.341, 6.159, 22.389], [-0.341, 9.657, 22.398], [5.684, 7.913, 22.357], [0.372, 4.406, 24.163], [3.573, 4.467, 21.369], [3.687, 0.896, 21.43], [6.136, 9.387, 17.809], [8.554, 4.435, 19.299], [8.515, 6.13, 16.219], [0.592, 6.326, 14.115], [9.097, 7.911, 23.099], [8.555, 7.837, 19.39], [2.739, 4.413, 23.275], [1.62, 9.629, 17.785], [0.26, 0.906, 19.995], [2.138, 9.779, 21.411], [6.781, 0.943, 18.016], [7.066, 2.704, 19.741], [3.145, 7.785, 17.59], [4.622, 9.66, 20.948], [0.372, 0.911, 24.172], [8.54, 0.974, 19.294], [-0.126, 9.798, 14.046], [5.033, 7.765, 18.588], [7.65, 4.732, 17.536], [1.411, 2.658, 23.323], [0.371, 7.906, 24.17], [7.098, 9.548, 19.724], [0.958, 9.527, 19.69], [2.476, 4.407, 19.642], [8.086, 4.382, 21.359], [2.163, 2.542, 21.413], [6.569, 5.172, 12.904], [-0.003, 4.46, 20.033], [1.646, 2.344, 17.709], [6.395, 3.592, 14.353], [1.699, 0.716, 15.531], [9.198, 8.107, 13.312], [6.56, 6.228, 15.814], [1.993, 9.583, 13.642], [4.378, 4.116, 15.748], [5.375, 8.164, 14.837], [8.432, 5.879, 13.968], [1.581, 6.536, 17.702], [6.819, 7.856, 12.665], [9.511, 6.199, 18.504], [2.484, 7.699, 15.128], [10.136, 9.865, 16.273], [6.954, 1.598, 15.481], [9.218, 7.891, 15.585], [0.449, 2.79, 15.819]]}, "notes_on_the_results": {"known_limit": "Where our DFT code holds a lanthanide's 4f shell in the core, it uses pslibrary's PAW files with an added f projector. That projector was set by agreement with VASP, so a repeat in VASP isn't wholly independent. "}, "run_times": ["melt and quench of 2 cells with the learned potential PET-MAD, 64 runs (163 atoms): 2,333 to 4,987 s each on 4 vCPUs (AMD EPYC, Intel Xeon).", "r²SCAN relaxation in our DFT code, 128 runs (163 atoms): 156 to 1,598 s each on 16 vCPUs (AMD EPYC, Intel Xeon).", "HSE06 single point in our DFT code, 4 runs (163 atoms): 1,265 to 1,348 s each on 16 vCPUs (AMD EPYC, Intel Xeon)."]}